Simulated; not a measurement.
{"formula": "Ba2NiSbO6", "space_group": "Fm-3m", "property": "band gap", "method": {"name": "HSE06, without phonons or spin–orbit coupling", "program": "dft", "known_error": "In our tests HSE06 and r²SCAN disagreed on which magnets are half-metals, as on Co₂MnSi and Co₂FeSi, and we have no test of one spin's gap against measurement."}, "notes": ["HSE06 exaggerates a metal's splitting of the spins, and can make a half-metal of one that really has no such gap, or no moments.", "The calculation keeps the crystal's symmetry, so it could miss a gap that needs orbitals or charges to order, or atoms to pair.", "The remaining notes are on the crystal's structure and ground state.", "r²SCAN+U can choose the wrong magnetic order, or give one to a crystal that really has none."], "caution": "The crystal's structure or ground state is in some doubt; see the notes after the results.", "structure": {"cell": {"a": 8.101}, "sites": [["Ba", "8c", 0.25, 0.25, 0.25], ["Ni", "4a", 0, 0, 0], ["Sb", "4b", 0.5, 0.5, 0.5], ["O", "24e", 0.2539, 0, 0]], "relaxed_in": "r²SCAN+U (U = 2.4 eV on Ni)", "starting_structure": "a calculated one from the Open Quantum Materials Database"}, "values": {"band_gap_eV": 0.0, "gap_of_one_spin_eV": 3.16, "sizes_of_the_largest_moments_within_atomic_spheres_μB": {"Ni": 1.44}}, "ground_state": {"method": "r²SCAN+U", "program": "dft", "energy_above_hull_meV_per_atom": 66, "band_gap_eV": 0.0, "band_gap_with_spin_orbit_eV": 0.0, "magnetic_order": "ferromagnetic"}, "notes_on_the_results": {"notes": ["It is a half-metal in HSE06: the minority spin has a gap of 3.16 eV, with the Fermi level about 0.5 eV above the gap's lower edge.", "In r²SCAN+U it is a half-metal too.", "The remaining notes are on the crystal's structure and ground state.", "The crystal comes out as a metal with its U, which suits insulators: a U favours moments, and an order of charges or orbitals that would open a gap can be missed."]}, "run_times": {"this_property": ["HSE06 single point with band energies, 2 runs (10 atoms, 5×5×5 k-mesh, bands at 7 k-points, spin-polarised): 24 to 36 s each on 16 vCPUs (AMD EPYC).", "PBEsol+U single point, 2 runs (10 atoms, 16 k-points, spin-polarised): 3 to 5 s each on 4 vCPUs (AMD EPYC).", "PBEsol+U search for the lowest filling of the orbitals (10 atoms, 16 k-points, spin-polarised, light settings): 3 s on 4 vCPUs (AMD EPYC).", "Together these used 17 vCPU-minutes."]}}